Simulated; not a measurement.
{"formula": "CaPt5Si2", "space_group": "Immm", "property": "Bader charges", "method": {"name": "r²SCAN, with Bader's analysis of the density", "program": "our DFT code", "known_error": "In our tests on over 100 crystals, our DFT code's and VASP's mean charges of an element differed by 0.01 e in the median, and by about 0.3 e at most, in perchlorates, where our DFT code's match a calculation with all the electrons."}, "notes": ["Sites are numbered by element in the order of the structure's list, and are given only where an element's atoms differ by 0.05 e or more.", "A Bader charge is not an oxidation state: in a salt it's usually smaller, and in an alloy it also counts how the atoms share the space.", "Our own script averages the atoms' charges, and gives any maximum of the density on a bond between two like atoms of a non-metal or metalloid to those atoms.", "Electrons between the atoms, as in an electride, count as an atom's unless the density has a maximum there.", "The values leave out spin–orbit coupling."], "structure": {"cell": {"a": 3.879, "b": 6.987, "c": 9.778}, "sites": [["Ca", "2a", 0, 0, 0], ["Pt", "2d", 0.5, 0, 0.5], ["Pt", "8l", 0, 0.2004, 0.3501], ["Si", "4j", 0.5, 0, 0.2554]], "relaxed_in": "r²SCAN", "starting_structure": "a calculated one from the Alexandria database"}, "values": {"mean_charges_e": {"Ca": 1.47, "Pt": -0.87, "Si": 1.45}, "charges_of_unlike_sites_e": {"Pt1": -0.74, "Pt2": -0.91}, "mean_basin_volumes_Å3": {"Ca": 13.0, "Pt": 20.2, "Si": 9.1}}, "ground_state": {"method": "r²SCAN", "program": "our DFT code", "energy_above_hull_meV_per_atom": 48, "magnetic_order": "none"}, "run_times": {"this_property": ["Our DFT code, r²SCAN single point with Bader charges (8 atoms, 675 k-points): 40 s on 4 vCPUs (AMD EPYC)."]}}